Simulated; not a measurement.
{"formula": "CaAuF4", "space_group": "I4/mcm", "property": "electronic permittivity and Born charges", "method": {"name": "HSE06 perturbation theory, with the ions held, on the structure from r²SCAN, in its magnetic order", "program": "dft", "known_error": "In our tests of HSE06 on 15 magnetic insulators, beside four in which it gave no value or didn't finish, the electronic permittivity was typically 6% from the measured one, and no crystal's mean error was much over 10%, except in two compounds of Eu, whose values were 20 and 51% too high, but no tested crystal had a moment on a 4d or 5d metal."}, "notes": ["The indices and the reflectance, at normal incidence, hold well below the gap and above the vibrations, and the polarisability is by Clausius and Mossotti's relation. A single permittivity is a mean over directions, and the single index and the reflectance follow from the mean electronic permittivity. The principal indices are listed lowest first, and the birefringence is their spread.", "Tensors have x along a and y in the plane of a and b, and a Born tensor is that of the atom at its site's listed position, with a row for each direction of the field.", "The structure's stability wasn't tested in HSE06.", "The values leave out spin–orbit coupling.", "The remaining notes are on the crystal's structure and ground state.", "With spin–orbit coupling a gap in r²SCAN is usually too narrow, so it needn't be nearer the real one than the gap without.", "r²SCAN can choose the wrong magnetic order, or give one to a crystal that really has none."], "caution": "The crystal's structure or ground state is in some doubt; see the notes after the results.", "values": {"electronic_permittivity": 2.65, "refractive_index": 1.63, "principal_refractive_indices": [1.597, 1.597, 1.683], "birefringence": 0.086, "reflectance_below_the_gap": 0.057, "electronic_polarisability_Å3_per_formula_unit": 7.16, "electronic_permittivity_tensor": [[2.55, 0, 0], [0, 2.55, 0], [0, 0, 2.83]], "born_charges_e": [{"site": "Ca", "mean": 2.56, "tensor": [[2.49, 0, 0], [0, 2.49, 0], [0, 0, 2.69]]}, {"site": "Au", "mean": 2.16, "tensor": [[1.93, 0.62, 0], [0.62, 1.93, 0], [0, 0, 2.63]]}, {"site": "F", "mean": -1.18, "tensor": [[-1.11, -0.14, -0.34], [-0.14, -1.11, -0.34], [-0.32, -0.32, -1.33]]}]}, "structure": {"cell": {"a": 5.525, "c": 11.099}, "sites": [["Ca", "4a", 0, 0, 0.25], ["Au", "4d", 0, 0.5, 0], ["F", "16l", 0.1859, 0.6859, 0.1388]], "relaxed_in": "r²SCAN", "starting_structure": "a calculated one from the Alexandria database"}, "ground_state": {"method": "r²SCAN", "program": "dft", "energy_above_hull_meV_per_atom": 63, "magnetic_order": "antiferromagnetic"}, "notes_on_the_results": {"notes": ["The remaining notes are on the crystal's structure and ground state.", "Without a U, the gap in r²SCAN of a compound with moments on an open d shell can be several times too narrow."]}, "run_times": {"this_property": ["HSE06 single point (24 atoms, 16 k-points, spin-polarised): 35 s on 16 vCPUs (Intel Xeon).", "HSE06 DFPT permittivity and Born charges with their ground state (24 atoms, 16 k-points, further k-points of its own for the field's response, spin-polarised): 4.0 min on 32 vCPUs (Intel Xeon).", "Together these used 2.3 vCPU-hours."]}}